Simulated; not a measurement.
{"formula": "KZn(BH4)3", "space_group": "R3", "property": "electronic permittivity and Born charges", "method": {"name": "HSE06 perturbation theory, with the ions held, on the structure from r²SCAN", "program": "dft", "known_error": "In our tests of HSE06 on 19 crystals without moments, the electronic permittivity was typically 2% from the measured one, and at worst 35% too low."}, "notes": ["The indices and the reflectance, at normal incidence, hold well below the gap and above the vibrations, and the polarisability is by Clausius and Mossotti's relation. A single permittivity is a mean over directions, and the single index and the reflectance follow from the mean electronic permittivity. The principal indices are listed lowest first, and the birefringence is their spread.", "Tensors have x along a and y in the plane of a and b, and a Born tensor is that of the atom at its site's listed position, with a row for each direction of the field. An element's sites are numbered in the structure's order.", "The structure's stability wasn't tested in HSE06.", "The remaining notes are on the crystal's structure and ground state.", "The gap in r²SCAN is typically 20 to 30% too narrow, by our tests."], "caution": "The crystal's structure or ground state is in some doubt; see the notes after the results.", "values": {"electronic_permittivity": 2.22, "refractive_index": 1.49, "principal_refractive_indices": [1.439, 1.514, 1.514], "birefringence": 0.074, "reflectance_below_the_gap": 0.039, "electronic_polarisability_Å3_per_formula_unit": 13.4, "electronic_permittivity_tensor": [[2.29, 0, 0], [0, 2.29, 0], [0, 0, 2.07]], "born_charges_e": [{"site": "K", "mean": 1.2, "tensor": [[1.19, 0, 0], [0, 1.19, 0], [0, 0, 1.21]]}, {"site": "Zn", "mean": 1.52, "tensor": [[1.85, 0.01, 0], [-0.01, 1.85, 0], [0, 0, 0.85]]}, {"site": "B", "mean": 0.11, "tensor": [[0.18, 0.04, 0.05], [0.09, 0.16, 0.02], [0.07, -0.01, 0.01]]}, {"site": "H1", "mean": -0.26, "tensor": [[-0.16, 0.14, -0.16], [0.15, -0.36, 0.2], [-0.11, 0.04, -0.25]]}, {"site": "H2", "mean": -0.26, "tensor": [[-0.39, -0.16, -0.03], [-0.16, -0.29, -0.03], [-0.03, -0.03, -0.1]]}, {"site": "H3", "mean": -0.25, "tensor": [[-0.27, -0.17, 0.19], [-0.2, -0.27, 0.14], [0.11, 0, -0.22]]}, {"site": "H4", "mean": -0.25, "tensor": [[-0.21, -0.08, 0.03], [-0.11, -0.41, 0.05], [0.03, 0.03, -0.13]]}]}, "structure": {"cell": {"a": 7.549, "c": 11.835}, "sites": [["K", "3a", 0, 0, -0.0112], ["Zn", "3a", 0, 0, 0.4935], ["B", "9b", 0.0306, 0.3882, 0.1545], ["H", "9b", 0.047, 0.2242, 0.576], ["H", "9b", 0.1171, 0.4401, 0.8441], ["H", "9b", 0.1519, 0.4469, 0.0731], ["H", "9b", 0.1882, 0.4432, 0.4609]], "relaxed_in": "r²SCAN", "starting_structure": "a measured one from the Crystallography Open Database"}, "ground_state": {"method": "r²SCAN", "program": "dft", "energy_above_hull_meV_per_atom": 16, "magnetic_order": "none"}, "notes_on_the_results": {"notes": ["The remaining notes are on the crystal's structure and ground state.", "Its volume ends 6% larger and its cell's c ends 8% longer than in the measured structure from which it began, which is beyond the usual error."]}, "run_times": {"this_property": ["HSE06 single point (17 atoms, 3×3×3 k-mesh): 8 s on 16 vCPUs (AMD EPYC).", "HSE06 DFPT permittivity and Born charges with their ground state (17 atoms, 3×3×3 k-mesh, further k-points of its own for the field's response): 22 s on 16 vCPUs (AMD EPYC).", "Together these used 8.0 vCPU-minutes."]}}